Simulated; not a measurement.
{"formula": "Ba4ZnGa", "space_group": "P4/mmm", "property": "orbital make-up of the electronic states", "method": {"name": "r²SCAN+rVV10, with Löwdin's projections of the states", "program": "our DFT code", "known_error": "In our tests on 61 crystals, our DFT code and VASP agreed within 0.05 eV on a centre and 1 point on a share nine times in ten, but another choice of orbitals often changes a share by 10 to 60% of itself, and typically moves a centre by 0.1 eV, or by 0.3 for an early metal's d and 0.7 for a metal's p."}, "notes": ["Our DFT code projects the states on free atoms' orbitals, made orthogonal by Löwdin's method, and our own script averages over energy, so counts and shares are approximate.", "A shell's centre is the mean energy of the middle 80% of its filled states, over all its element's atoms, and its marks are the means around their 10% and 90% points. Its count includes its share of the bonds, so a formally empty shell has one too.", "In our tests against measurement (in arXiv:1505.05245 and arXiv:2007.11150), r²SCAN put the d states of Zn and Cd 1.6 to 3.2 eV too high.", "Energies are from the Fermi level, and states are counted down to −17 eV. A shell may have gaps between its marks, so its centre is a mean and needn't be a level. Weight in a distant band can pull a mark far out, and the centre too.", "Densities of states are of both spins, and are converged to about 5%, except beside narrow peaks and in dips. Those at the Fermi level are averaged over about 0.1 eV, so beside a steep edge they take in its tail.", "The rest of the states lies in shells that aren't named, such as most elements' outer s, or in no orbital, as between the atoms. Most metals' empty p shells aren't projected on, so their neighbours' counts and shares take in part of that weight.", "The empty d shell of Ba is projected on for the shares, and not for the counts.", "The d shell of Ba is wide enough to take in part of the neighbours' states, so its weight at the Fermi level can be too high.", "These states are calculated without spin–orbit coupling, which would split Ba 5p."], "caution": "The crystal's structure or ground state is in some doubt; see the notes after the results.", "values": {"filled_shells": {"Ba 5p": {"electrons_per_atom": 6.0, "centre_eV": -14.27, "lower_mark_eV": -14.6, "upper_mark_eV": -14.0}, "Zn 3d": {"electrons_per_atom": 10.0, "centre_eV": -7.13, "lower_mark_eV": -7.2, "upper_mark_eV": -7.1}, "Ga 4s": {"electrons_per_atom": 1.7, "centre_eV": -5.56, "lower_mark_eV": -6.0, "upper_mark_eV": -4.1}, "Ga 4p": {"electrons_per_atom": 3.0, "centre_eV": -0.97, "lower_mark_eV": -4.4, "upper_mark_eV": -0.2}}, "states_at_the_fermi_level_per_eV_per_atom": 0.63, "mean_states_per_eV_per_atom_in_ranges_from_the_fermi_level": {"−1.5 to 0 eV": 0.91, "−0.3 to 0 eV": 0.85, "0 to 0.3 eV": 0.62, "0 to 1.5 eV": 1.09}, "shares_at_the_fermi_level_percent": {"Ba 5d": 63, "Ga 4p": 17, "Ga 4s": 1, "the rest": 19}, "states_at_the_fermi_level_per_eV_per_atom_of_its_element": {"Ba 5d": 0.59, "Zn 3d": 0.006, "Ga 4s": 0.035, "Ga 4p": 0.64}}, "structure": {"cell": {"a": 4.111, "c": 15.169}, "sites": [["Ba", "2g", 0, 0, 0.3765], ["Ba", "2h", 0.5, 0.5, 0.125], ["Zn", "1a", 0, 0, 0], ["Ga", "1d", 0.5, 0.5, 0.5]], "relaxed_in": "r²SCAN+rVV10", "starting_structure": "a calculated one from the Alexandria database"}, "ground_state": {"method": "r²SCAN+rVV10", "program": "our DFT code", "energy_above_hull_meV_per_atom": 6, "magnetic_order": "ferromagnetic", "kind_of_order_is_decided_in_this_method": false}, "notes_on_the_results": {"notes": ["Within 1.5 eV of the Fermi level the density of states, per eV and atom and averaged over about 0.1 eV, is highest (1.65) at the upper end of that range. Within 1.5 eV of the Fermi level it is lowest (0.51) at the lower end of that range.", "The remaining notes are on the crystal's structure and ground state.", "The magnetic order is undecided, since the lowest states are too close to rank with confidence. DFT often gives a metal weak moments that the real one lacks, so this one's may not be real."]}, "run_times": {"this_property": ["Our DFT code, r²SCAN+rVV10 single point with density of states, 8 runs (6 atoms, 1,280-point k-mesh for the density of states, spin-polarised): from 43 s (243 k-points) to 79 s (676 k-points) on 16 vCPUs (AMD EPYC), summing to 7.7 min.", "Of these, the runs added for the analysis of the shells (methods run: r²SCAN+rVV10) used 64 vCPU-minutes.", "Of these, the runs added for the analysis of the Fermi level (methods run: r²SCAN+rVV10) used 59 vCPU-minutes.", "A calculation may also rest on runs that weren't added for it."]}}